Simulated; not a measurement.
{"formula": "Ag2MnSnS4", "space_group": "I-42m", "property": "altermagnetism and spin splitting", "method": {"name": "r²SCAN", "program": "dft", "known_error": "Its classing of a given order agreed with a second analysis for all 137 antiferromagnets in our tests, so it is as sure as the calculated order and structure."}, "notes": ["These values belong to the calculated collinear order, which may well not be the real one, and another order would have others.", "In the calculated order, spins are opposed in half of the Mn–Mn pairs at 5.61 Å and in half at 7.18 Å. The real crystal's pattern can be another.", "The values leave out spin–orbit coupling.", "The remaining notes are on the crystal's structure and ground state.", "r²SCAN can choose the wrong magnetic order, or give one to a crystal that really has none."], "caution": "The crystal's structure or ground state is in some doubt; see the notes after the results.", "structure": {"cell": {"a": 5.613, "c": 11.971}, "sites": [["Ag", "4d", 0, 0.5, 0.25], ["Mn", "2a", 0, 0, 0], ["Sn", "2b", 0, 0, 0.5], ["S", "8i", 0.2502, 0.2502, 0.1165]], "relaxed_in": "r²SCAN", "starting_structure": "a calculated one from the Alexandria database"}, "values": {"is_altermagnet": false, "largest_spin_moment_within_a_sphere_μB": 4.2}, "ground_state": {"method": "r²SCAN", "program": "dft", "energy_above_hull_meV_per_atom": 13, "magnetic_order": "antiferromagnetic"}, "notes_on_the_results": {"notes": ["It isn't an altermagnet, since a translation takes one spin's atoms to the other's, which makes the two spins' bands the same at every k-point. None of the orders that were searched is one.", "The remaining notes are on the crystal's structure and ground state.", "The crystal lies 13 meV per atom above another structure of this formula, one built by analogy with a form of Ag₂ZnSnS₄, in space group I-4.", "Without a U, the gap in r²SCAN of a compound with moments on an open d shell can be several times too narrow."]}}